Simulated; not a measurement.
{"material": "amorphous Si₀.₇Nd₀.₃O₁.₈₅ on 4H-SiC", "family": "amorphous insulators on GaN and silicon carbide", "design": {"channel": "4H-SiC", "host": "Si", "guest": "Nd", "share": 0.3, "nitrogen": 0}, "what": "one cell of amorphous Si₀.₇Nd₀.₃O₁.₈₅", "formula": "Nd12O74Si28", "method": "Quenched from the melt with the learned potential PET-MAD, which also gave the vibrations, and relaxed with its cell in r²SCAN (our DFT code). The gap with vibrations is from one snapshot, so its difference from the gap at rest is noisy. A gap is at Γ. It passes over one filled level for every 20 anions, and up to as many empty ones that are spread over fewer than ten atoms. The optical permittivity is from r²SCAN in VASP.", "check_against_measurements": {"summary": "Barriers for holes were compared with 18 photoemission values from three groups, mostly of simple oxides on GaN. A change of insulator within one group's values was 0.63 eV off, against 1.03 eV for predicting no change, but among the metal oxides alone it was hardly better than predicting no change. Barriers for electrons failed the same check (1.6 eV off, no better than no change), and oxynitrides, the interface's own dipole and the other properties are unchecked.", "properties": {"barrier for holes": {"bar": "missed, with an error in a change of 0.63 eV, where 0.5 was allowed and predicting no change gives 1.03", "least_change_taken_as_resolved": "0.65 eV"}}, "failed": {"barrier for electrons": "an error in a change of 1.63 eV, against a bar of 0.50 and 1.60 for predicting no change"}}, "known_limit": "Against 12 measured cases on GaN and SiC, ten of this method's conduction edges were within about 0.8 eV, as often high as low. MgO's was about 3 eV too low, and that of an oxide of Al and Ti 1.5 eV too high. So a change in the barrier for electrons between insulators was no better than predicting none. Where our DFT code holds a lanthanide's 4f shell in the core, it uses pslibrary's PAW files with an added f projector. That projector was set by agreement with VASP, so a repeat in VASP isn't wholly independent.", "caveats": ["The learned potential treated Nd as La. DFT has Nd with its 4f shell in the core, so the edges leave out any 4f levels.", "By our own rule, a cell is partly crystallised if its cations' strongest Bragg peak is over half a perfect crystal's. Glassy ones have 0.15 to 0.4 of it, and some lie between.", "The hybrid's gaps of these glasses can miss those of real films by about 2 eV either way. Silica's is 9.9 eV against a measured 8.9 (Afanas'ev and Stesmans, 2000), and MgO's barriers on GaN are 2.3 eV for holes and 0.1 for electrons, against a measured 1.2 and 2.8 (Supardan and colleagues, 2019)."], "quench_ps": 13.8, "partly_crystallised": false, "density_g_cm3": 3.803, "optical_permittivity_zz": 2.752, "gap_ev": {"r2scan": 5.076, "hse06": 6.154, "dielectric_dependent_pbe0": 8.017, "dielectric_dependent_pbe0_with_vibrations": 7.723}, "cations": {"Nd": {"anions_around": 7.083, "median_bond_angstrom": 2.465}, "Si": {"anions_around": 4.0, "median_bond_angstrom": 1.621}}, "largest_force_left_ev_angstrom": 0.041, "structure_from_learned_potential": {"lattice_angstrom": [[11.912, 0.0, 0.0], [0.0, 11.912, 0.0], [0.0, 0.0, 11.912]], "sites_fractional": [["O", 0.5711, 0.0572, 0.9352], ["O", 0.0481, 0.5817, 0.1318], ["O", 0.0446, 0.7826, 0.7825], ["Si", 0.2162, 0.1157, 0.3551], ["O", 0.4069, 0.1369, 0.6291], ["Si", 0.4037, 0.0069, 0.6616], ["Si", 0.577, 0.6346, 0.7407], ["O", 0.8602, 0.669, 0.209], ["Si", 0.8117, 0.0662, 0.165], ["O", 0.6275, 0.6701, 0.6229], ["O", 0.6947, 0.6816, 0.3473], ["O", 0.8886, 0.4509, 0.5422], ["O", 0.0307, 0.3282, 0.1221], ["O", 0.1317, 0.6669, 0.9545], ["O", 0.2752, 0.2245, 0.4113], ["Si", 0.9181, 0.5478, 0.1709], ["Nd", 0.8004, 0.7822, 0.8012], ["Si", 0.4387, 0.3024, 0.8627], ["O", 0.7351, 0.3557, 0.6842], ["Si", 0.4234, 0.005, 0.2551], ["O", 0.0958, 0.088, 0.6291], ["Nd", 0.8635, 0.1216, 0.6773], ["Nd", 0.0595, 0.794, 0.1733], ["Si", 0.7805, 0.3638, 0.5487], ["O", 0.2372, 0.7381, 0.2291], ["O", 0.5079, 0.0431, 0.3627], ["O", 0.2811, 0.9558, 0.6334], ["O", 0.9089, 0.4762, 0.284], ["Si", 0.4404, 0.0514, 0.911], ["O", 0.423, 0.3968, 0.96], ["O", 0.6795, 0.8998, 0.7297], ["O", 0.1933, 0.0132, 0.4404], ["Nd", 0.1488, 0.1573, 0.0914], ["O", 0.7192, 0.0678, 0.2672], ["O", 0.3522, 0.3428, 0.7647], ["O", 0.8716, 0.3185, 0.9645], ["Si", 0.3409, 0.657, 0.6768], ["O", 0.1558, 0.9406, 0.0753], ["Nd", 0.1727, 0.2142, 0.7572], ["O", 0.1871, 0.0632, 0.8958], ["O", 0.0775, 0.339, 0.46], ["Nd", 0.8962, 0.6448, 0.4466], ["O", 0.681, 0.0805, 0.6011], ["O", 0.3381, 0.5268, 0.64], ["O", 0.6508, 0.585, 0.1547], ["Si", 0.0037, 0.3401, 0.9891], ["Si", 0.7991, 0.8502, 0.0598], ["Nd", 0.5241, 0.5947, 0.0066], ["Nd", 0.5412, 0.7585, 0.4671], ["O", 0.7712, 0.111, 0.838], ["O", 0.26, 0.4508, 0.3888], ["O", 0.4216, 0.987, 0.7942], ["Si", 0.9966, 0.8339, 0.6616], ["O", 0.582, 0.2388, 0.3107], ["Si", 0.7764, 0.3982, 0.0209], ["Si", 0.1645, 0.9867, 0.5715], ["O", 0.565, 0.2916, 0.8138], ["O", 0.7399, 0.9183, 0.9556], ["O", 0.4238, 0.714, 0.0998], ["O", 0.3942, 0.1814, 0.9017], ["O", 0.6424, 0.6733, 0.8541], ["O", 0.8517, 0.5074, 0.0605], ["O", 0.6843, 0.3999, 0.4626], ["O", 0.699, 0.794, 0.1358], ["Si", 0.1591, 0.741, 0.8425], ["Nd", 0.9458, 0.2821, 0.309], ["O", 0.3615, 0.9868, 0.0019], ["O", 0.9186, 0.9364, 0.7022], ["O", 0.7055, 0.3566, 0.1261], ["O", 0.8335, 0.2435, 0.5151], ["O", 0.9171, 0.1411, 0.1891], ["Si", 0.2311, 0.9546, 0.9621], ["O", 0.7418, 0.1064, 0.0571], ["Nd", 0.5986, 0.4317, 0.2761], ["O", 0.8612, 0.9377, 0.1467], ["Si", 0.72, 0.6843, 0.2153], ["O", 0.3495, 0.7229, 0.5601], ["O", 0.913, 0.7369, 0.6174], ["Si", 0.218, 0.3425, 0.4521], ["O", 0.2281, 0.6728, 0.7498], ["O", 0.0941, 0.8685, 0.5738], ["O", 0.4714, 0.3654, 0.5681], ["O", 0.2885, 0.2875, 0.1072], ["O", 0.8895, 0.7722, 0.0016], ["Si", 0.3443, 0.4042, 0.0803], ["O", 0.0536, 0.4609, 0.9444], ["O", 0.4409, 0.4594, 0.1571], ["Si", 0.3633, 0.3958, 0.6368], ["O", 0.2487, 0.5023, 0.0507], ["Si", 0.6518, 0.3942, 0.7867], ["O", 0.5035, 0.9381, 0.5955], ["O", 0.2347, 0.8425, 0.8866], ["O", 0.0756, 0.5437, 0.5384], ["O", 0.6864, 0.8771, 0.5027], ["O", 0.1073, 0.1592, 0.2916], ["Si", 0.0255, 0.4214, 0.5688], ["Si", 0.3737, 0.7427, 0.2213], ["Si", 0.5912, 0.1123, 0.2689], ["Nd", 0.5509, 0.2045, 0.5176], ["O", 0.0415, 0.7177, 0.3536], ["Nd", 0.2193, 0.6383, 0.4187], ["O", 0.4178, 0.6697, 0.3279], ["O", 0.57, 0.4968, 0.7524], ["O", 0.0726, 0.2449, 0.9231], ["O", 0.2489, 0.3391, 0.5867], ["O", 0.4167, 0.8721, 0.2555], ["O", 0.7018, 0.4336, 0.9088], ["Si", 0.1247, 0.5474, 0.0195], ["Si", 0.6461, 0.9481, 0.6091], ["O", 0.4467, 0.6755, 0.7621], ["O", 0.5096, 0.0677, 0.1664], ["Si", 0.7056, 0.0528, 0.9373], ["O", 0.3016, 0.065, 0.2588], ["O", 0.0336, 0.3439, 0.6781]]}, "structure_after_r2scan": {"lattice_angstrom": [[11.481, 0.22, 0.336], [0.22, 12.344, 0.501], [0.336, 0.501, 11.437]], "sites_fractional": [["O", 0.5676, 0.0809, 0.9364], ["O", 0.0358, 0.571, 0.1441], ["O", 0.1133, 0.7586, 0.7619], ["Si", 0.2301, 0.1357, 0.3585], ["O", 0.3727, 0.1373, 0.6396], ["Si", 0.3882, 0.0096, 0.6797], ["Si", 0.6081, 0.6228, 0.7228], ["O", 0.8436, 0.6538, 0.2141], ["Si", 0.8268, 0.0563, 0.1611], ["O", 0.7291, 0.6527, 0.6557], ["O", 0.6723, 0.6823, 0.3686], ["O", 0.8722, 0.4382, 0.5272], ["O", 0.0305, 0.3267, 0.1218], ["O", 0.1541, 0.6727, 0.9763], ["O", 0.2888, 0.2444, 0.3994], ["Si", 0.8962, 0.5379, 0.1676], ["Nd", 0.7912, 0.7771, 0.7988], ["Si", 0.4186, 0.308, 0.8678], ["O", 0.7351, 0.3345, 0.6841], ["Si", 0.4215, 0.0044, 0.2452], ["O", 0.0774, 0.0909, 0.6328], ["Nd", 0.8554, 0.0703, 0.6579], ["Nd", 0.0366, 0.783, 0.1715], ["Si", 0.7843, 0.3342, 0.5466], ["O", 0.2223, 0.7432, 0.2286], ["O", 0.4987, 0.0248, 0.3635], ["O", 0.2645, 0.9536, 0.6693], ["O", 0.8616, 0.4483, 0.2714], ["Si", 0.4327, 0.0648, 0.9243], ["O", 0.408, 0.3962, 0.964], ["O", 0.7068, 0.9218, 0.7007], ["O", 0.2299, 0.0376, 0.4601], ["Nd", 0.1483, 0.1551, 0.0973], ["O", 0.7298, 0.062, 0.2728], ["O", 0.3342, 0.3523, 0.7635], ["O", 0.9039, 0.3423, 0.9361], ["Si", 0.3568, 0.6624, 0.6596], ["O", 0.1353, 0.9419, 0.0934], ["Nd", 0.1696, 0.2144, 0.7426], ["O", 0.1747, 0.0639, 0.8985], ["O", 0.0748, 0.3503, 0.4421], ["Nd", 0.8716, 0.6482, 0.4864], ["O", 0.6627, 0.0836, 0.5571], ["O", 0.323, 0.5403, 0.635], ["O", 0.6348, 0.5867, 0.1702], ["Si", 0.0332, 0.3555, 0.9811], ["Si", 0.7853, 0.8504, 0.0609], ["Nd", 0.5051, 0.5902, 0.0217], ["Nd", 0.5077, 0.7879, 0.4475], ["O", 0.7743, 0.1142, 0.8227], ["O", 0.2576, 0.4696, 0.3651], ["O", 0.4252, 0.9951, 0.813], ["Si", 0.0219, 0.8248, 0.6767], ["O", 0.5709, 0.2214, 0.3056], ["Si", 0.7933, 0.3972, 0.0049], ["Si", 0.1618, 0.9966, 0.583], ["O", 0.5514, 0.295, 0.8168], ["O", 0.7247, 0.9243, 0.9544], ["O", 0.418, 0.7311, 0.0898], ["O", 0.3729, 0.1882, 0.9097], ["O", 0.607, 0.6681, 0.8518], ["O", 0.8431, 0.5128, 0.0439], ["O", 0.6824, 0.3451, 0.4559], ["O", 0.6835, 0.7958, 0.1509], ["Si", 0.2076, 0.743, 0.8592], ["Nd", 0.9379, 0.269, 0.3058], ["O", 0.3485, 0.9998, 0.0256], ["O", 0.9413, 0.9079, 0.7495], ["O", 0.7348, 0.3341, 0.1194], ["O", 0.864, 0.2279, 0.5183], ["O", 0.9381, 0.1211, 0.1825], ["Si", 0.2201, 0.9592, 0.9767], ["O", 0.7562, 0.1029, 0.0496], ["Nd", 0.6285, 0.4064, 0.2664], ["O", 0.8594, 0.9259, 0.1428], ["Si", 0.7005, 0.6799, 0.2302], ["O", 0.311, 0.7395, 0.5525], ["O", 0.9335, 0.7389, 0.6383], ["Si", 0.2191, 0.3597, 0.4322], ["O", 0.3199, 0.6797, 0.7975], ["O", 0.0881, 0.8902, 0.5636], ["O", 0.4699, 0.3799, 0.5617], ["O", 0.2826, 0.2852, 0.1366], ["O", 0.8739, 0.7688, 0.9983], ["Si", 0.3463, 0.3938, 0.1027], ["O", 0.0834, 0.4771, 0.9466], ["O", 0.4579, 0.4356, 0.1643], ["Si", 0.3529, 0.4119, 0.6299], ["O", 0.2603, 0.5061, 0.0848], ["Si", 0.6489, 0.385, 0.7827], ["O", 0.4896, 0.9431, 0.6045], ["O", 0.2468, 0.8518, 0.908], ["O", 0.0527, 0.5413, 0.535], ["O", 0.6701, 0.8746, 0.4855], ["O", 0.1076, 0.1674, 0.3082], ["Si", 0.0134, 0.4167, 0.5582], ["Si", 0.3624, 0.7531, 0.2165], ["Si", 0.5939, 0.0995, 0.2721], ["Nd", 0.5183, 0.213, 0.5081], ["O", 0.016, 0.7217, 0.3625], ["Nd", 0.2002, 0.6425, 0.4185], ["O", 0.4086, 0.6798, 0.3288], ["O", 0.5785, 0.4944, 0.7337], ["O", 0.1209, 0.269, 0.9244], ["O", 0.2446, 0.3568, 0.5732], ["O", 0.4036, 0.8763, 0.254], ["O", 0.7001, 0.4228, 0.9021], ["Si", 0.1362, 0.5505, 0.038], ["Si", 0.6357, 0.9549, 0.5848], ["O", 0.4998, 0.6772, 0.6446], ["O", 0.5251, 0.0616, 0.1599], ["Si", 0.7061, 0.0588, 0.9341], ["O", 0.3038, 0.0798, 0.2499], ["O", 0.0291, 0.3417, 0.6757]]}, "run_times": ["r²SCAN and HSE06 on the channel's crystal in our DFT code (8 atoms): 8 s on 16 vCPUs (Intel Xeon).", "melt, quench and vibrations of the glass with PET-MAD, 6 runs (114 atoms): 889 to 2,690 s each on 4 vCPUs (AMD EPYC, Intel Xeon).", "r²SCAN relaxation of the glass in our DFT code, 6 runs (114 atoms): 213 to 522 s each on 16 vCPUs (AMD EPYC, Intel Xeon).", "levels of the glass in our DFT code, once with HSE06 and twice with dielectric-dependent PBE0, 6 runs (114 atoms): 243 to 444 s each on 16 vCPUs (AMD EPYC, Intel Xeon).", "melt and quench of the insulator on the channel with PET-MAD, 10 runs (277 atoms): 1,425 to 2,249 s each on 16 vCPUs (AMD EPYC).", "r²SCAN relaxation of the stack in our DFT code, 10 runs (373 atoms): 254 to 602 s each on 16 vCPUs (Intel Xeon)."]}